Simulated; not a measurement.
{"formula": "MgPdSb", "space_group": "F-43m", "property": "thermal expansion", "method": {"name": "the quasi-harmonic approximation to first order (Grüneisen's relation), by finite displacements in r²SCAN", "program": "The DFT code for the forces and stresses, with our own scripts for the phonons and their sums", "known_error": "In our test of r²SCAN on 24 metals, mostly elements, the mean coefficient near 300 K was typically 10% from the measured one, and nine in ten were within 27%."}, "notes": ["The phonons are frozen waves at 2 special wavevectors, in supercells of up to 12 atoms, with the crystal pulled and pushed by up to 0.8%.", "The modes and the stiffness are kept as at 0 K, so above 300 K a real crystal's coefficient usually rises further than these do.", "The full quasi-harmonic approximation, which lets the crystal soften as it swells, is no surer than the first order. Here the full approximation takes each frequency as a straight line in the strain. In our test on seven cubic crystals, a fifth to a third of its rise over the first-order value came from that simplification.", "In our test, a finer set of wavevectors typically moved the Grüneisen parameter of a group of modes by under 0.1, but by up to 0.4, and its mean frequency by up to 6%.", "The listed modes are at the volume of 0 K, and their Grüneisen parameters are for pressure from all sides. A single mode's is less sure than a group's, above all at a low frequency.", "Left out are defects, melting and other changes of phase, and any anharmonicity beyond the modes' shift with strain.", "A mean coefficient is over the directions, and at one temperature unless a range is named. The bulk moduli are Reuss's bound. Those at 0 and 300 K are the static lattice's at those temperatures' volumes, so they have only the softening that comes from swelling. The modes are grouped by frequency, and their Grüneisen parameters are weighted by heat capacity. Those, the thermal pressures and any compliances are at the volume of 0 K with zero-point motion, and the mean coefficient is the thermal pressure over three times the modulus there.", "Wavevectors q are in the reciprocal axes of the conventional cell.", "The values leave out spin–orbit coupling."], "values": {"mean_linear_expansion_at_300_K_1e-6_per_K": 13.4, "mean_linear_expansion_by_temperature_1e-6_per_K": {"100 K": 9.2, "200 K": 12.5, "300 K": 13.4, "400 K": 13.7, "500 K": 13.9, "700 K": 14.1, "1000 K": 14.3, "1300 K": 14.4}, "mean_linear_expansion_from_300_to_1000_K_1e-6_per_K": 14.0, "fully_quasi_harmonic_expansion_at_300_K_1e-6_per_K": 14.5, "electrons_part_of_expansion_1e-6_per_K": 0.1, "mean_gruneisen_parameter_at_300_K": 1.86, "mean_frequency_by_third_of_the_modes_cm-1": {"lowest": 85, "middle": 140, "highest": 225}, "gruneisen_parameter_by_third_of_the_modes": {"lowest": 1.2, "middle": 2.3, "highest": 2.1}, "part_of_mean_expansion_by_third_of_the_modes_1e-6_per_K": {"lowest": 3.0, "middle": 5.6, "highest": 4.7}, "thermal_pressure_at_300_K_MPa_per_K": 3.5, "zero_point_swelling_percent_of_volume": 0.48, "volume_at_300_K_Å3_per_atom": 21.06, "density_at_300_K_g_per_cm3": 6.63, "static_bulk_modulus_GPa": 90, "bulk_modulus_at_0_K_GPa": 88, "bulk_modulus_at_300_K_GPa": 85, "heat_capacity_at_constant_pressure_at_300_K_J_per_K_mol_atoms": 24.6, "specific_heat_at_300_K_J_per_g_K": 0.292, "electrons_part_of_heat_capacity_J_per_K_mol_atoms": 0.3, "calculated_wavevectors": [{"at": "q = (1/4, 1/4, 1/4)", "percent_of_zone": 25.0, "modes_as_cm-1_and_gruneisen_parameter": [[45, 0.9], [45, 0.9], [92, 1.6], [139, 2.4], [148, 2.4], [148, 2.4], [221, 2.06], [221, 2.06], [222, 2.07]]}, {"at": "q = (3/4, 1/4, 1/4)", "percent_of_zone": 75.0, "modes_as_cm-1_and_gruneisen_parameter": [[77, 1.0], [85, 1.1], [115, 1.6], [130, 2.0], [137, 2.4], [149, 2.5], [223, 2.17], [224, 2.08], [230, 2.02]]}]}, "structure": {"cell": {"a": 6.295}, "sites": [["Mg", "4a", 0, 0, 0], ["Pd", "4c", 0.25, 0.25, 0.25], ["Sb", "4b", 0.5, 0.5, 0.5]], "relaxed_in": "r²SCAN", "starting_structure": "a calculated one from the Materials Project"}, "ground_state": {"method": "r²SCAN", "program": "dft", "energy_above_hull_meV_per_atom": 0, "magnetic_order": "none"}, "notes_on_the_results": {"notes": ["The wavevectors were chosen by the learned potentials PET-OMAD and PET-MAD, which give 14.7 and 16.1 × 10⁻⁶/K for the mean coefficient at 300 K, on structures that the potentials relaxed and DFT didn't. In our tests such a set typically missed a denser one's mean coefficient by 1%, and one time in ten by 4%.", "No mode at these wavevectors has a negative Grüneisen parameter.", "In DFT the crystal has no imaginary mode at the wavevectors that were calculated for these numbers, near the volume that zero-point motion gives it. The electrons are smeared by 0.25 eV, which can hide an instability that comes from states near the Fermi level. The crystal is stable throughout the zone in the learned potentials PET-OMAD, PET-MAD and PET-OMat, on structures that the potentials relaxed and DFT didn't.", "A separate calculation of its harmonic spectrum, by frozen waves, found no imaginary mode at its own wavevectors."]}, "run_times": {"this_property": ["The learned potential PET-OMAD, relaxation, and quasi-harmonic phonons in supercells (3-atom unit cell): 40 s on 4 vCPUs (AMD EPYC).", "The learned potential PET-MAD, relaxation, and quasi-harmonic phonons in supercells (3-atom unit cell): 45 s on 4 vCPUs (AMD EPYC).", "The learned potential PET-OMat, relaxation, and quasi-harmonic phonons in supercells (3-atom unit cell): 40 s on 4 vCPUs (AMD EPYC).", "r²SCAN single point, 6 runs (3 atoms, 13×13×13 k-mesh): 7 to 9 s each on 4 vCPUs (AMD EPYC), summing to 48 s.", "r²SCAN single point, 18 runs (12 atoms): from 13 s to 18 s (both of those: 120 k-points) on 16 vCPUs (AMD EPYC), summing to 4.9 min.", "Together these used 90 vCPU-minutes."]}}